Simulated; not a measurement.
{"formula": "NaGaBr2", "space_group": "P4/mmm", "property": "band gap", "method": {"name": "HSE06, without phonons or spin–orbit coupling, but for the values that name the coupling", "program": "dft", "known_error": "In our tests on 31 oxides and halides of Zn, Cd, Ga, In, Ge, Sn or Sb, HSE06's gap was nearly always narrower than the measured one, by 0.55 eV on average."}, "values": {"band_gap_eV": 1.83, "gap_type": "direct", "valence_top_at": "R", "conduction_bottom_at": "R", "least_direct_gap_eV": 1.83, "band_gap_with_spin_orbit_eV": 1.82}, "structure": {"cell": {"a": 4.292, "c": 6.077}, "sites": [["Na", "1a", 0, 0, 0], ["Ga", "1d", 0.5, 0.5, 0.5], ["Br", "1b", 0, 0, 0.5], ["Br", "1c", 0.5, 0.5, 0]], "relaxed_in": "r²SCAN+rVV10", "starting_structure": "a calculated one from the Alexandria database"}, "ground_state": {"method": "r²SCAN+rVV10", "program": "dft", "energy_above_hull_meV_per_atom": 119, "band_gap_eV": 1.47, "magnetic_order": "none"}, "notes_on_the_results": {"notes": ["The gap with spin–orbit coupling is HSE06's, less the 0.01 eV that the coupling takes from the gap in r²SCAN on this structure."]}, "run_times": {"this_property": ["HSE06 single point with band energies (4 atoms, 245 k-points, bands at 2 k-points): 15 s on 16 vCPUs (Intel Xeon).", "r²SCAN single point, 2 runs (4 atoms): 4 s (96 k-points) and 8 s (360 k-points) on 4 vCPUs.", "r²SCAN single point with band energies, 3 runs (4 atoms, 96 k-points): from 4 s (bands at 12 k-points) to 7 s (bands at 7 k-points) on 4 vCPUs (Intel Xeon), summing to 17 s.", "r²SCAN+SOC single point with band energies (4 atoms, 96 k-points, with a search for the band edges over many further k-points): 6 s on 16 vCPUs (Intel Xeon).", "Together these used 7.5 vCPU-minutes.", "Of these, the runs added for a study of the band edges with spin–orbit coupling (methods run: r²SCAN, r²SCAN+SOC) used 3.5 vCPU-minutes.", "A calculation may also rest on runs that weren't added for it."]}}